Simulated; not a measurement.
{"formula": "Cu2HfSe2S", "space_group": "C2/m", "property": "effective masses", "method": {"name": "r²SCAN without spin–orbit coupling or phonons, as the bare bands' conductivity masses, averaged over each edge's carriers at 300 K", "program": "The DFT code and BoltzTraP2 26.3.1", "known_error": "In our tests against HSE06 with spin–orbit coupling, r²SCAN's mean masses were 8% off for the electrons of 12 semiconductors and 13% off for the holes of nine, which were mostly too light."}, "notes": ["A carrier's mass is the harmonic mean over directions.", "The distance to the next band is the least at one k-point, among the states within 0.1 eV of the edge.", "Coordinates of k are in the reciprocal axes of the conventional cell.", "The remaining notes are on the crystal's structure and ground state.", "r²SCAN puts Cu's and Ag's filled d levels too high, so such a compound's gap is typically 0.6 to 1.1 eV too narrow, and can close."], "caution": "Some of these results are doubtful; see the notes after them.", "values": {"electron_mass_mₑ": 0.86, "electron_masses_by_direction_mₑ": {"along b": 0.42, "at 10° from [101]": 1.2, "at 24° from c": 3.0}, "electron_density_of_states_mass_mₑ": 1.2, "effective_density_of_conduction_states_at_300_K_per_cm3": 3.2e+19, "conduction_bottom_at": "zone-boundary point k = (0, 0, 0.5)", "distance_to_the_next_conduction_band_eV": 0.49, "hole_mass_mₑ": 0.95, "hole_masses_by_direction_mₑ": {"along b": 0.35, "along c": 5.1, "normal to the bc plane": 6.7}, "hole_density_of_states_mass_mₑ": 2.1, "effective_density_of_valence_states_at_300_K_per_cm3": 7.5e+19, "valence_top_at": "zone-boundary point k = (1, 0, 0)", "distance_to_the_next_valence_band_eV": 0.04}, "structure": {"cell": {"a": 18.798, "b": 3.821, "c": 6.794, "beta": 96.19}, "sites": [["Cu", "4i", 0.0409, 0, 0.167], ["Cu", "4i", 0.2911, 0, 0.5603], ["Hf", "4i", 0.3553, 0, 0.9532], ["Se", "4i", 0.2462, 0, 0.2152], ["Se", "4i", 0.4189, 0, 0.6376], ["S", "4i", 0.0852, 0, 0.8581]], "relaxed_in": "r²SCAN", "starting_structure": "a calculated one from the Open Quantum Materials Database"}, "ground_state": {"method": "r²SCAN", "program": "dft", "energy_above_hull_meV_per_atom": 5, "magnetic_order": "none"}, "notes_on_the_results": {"notes": ["HSE06 puts the valence top at Γ, so the holes' masses may differ from these.", "With spin–orbit coupling the valence top is at Γ, so the holes' masses may differ from these."]}, "run_times": {"this_property": ["r²SCAN single point with band energies, 6 runs (12 atoms, 135 k-points): from 16 s (bands at 80 k-points) to 23 s (bands at 320 k-points) on 16 vCPUs (AMD EPYC), summing to 2.0 min.", "BoltzTraP2, band interpolation and Boltzmann transport (12 atoms, 7 bands, 577 irreducible k-points): 28 s on 4 vCPUs (AMD EPYC).", "Together these used 34 vCPU-minutes."]}}